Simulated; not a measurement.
{"formula": "CaRh2B2", "space_group": "Fddd", "property": "vacancy", "of": {"defect": "Ca vacancy", "charge": 0}, "method": {"name": "r²SCAN supercell, relaxed in a fixed cell", "program": "dft", "known_error": "In 25 pure metals the vacancy's energy was 0.3 eV from the measured one on average and up to 1.1 eV off; no alloy or metallic compound was checked, and of magnetic compounds only two oxides, whose O vacancies were 0.3 and 0.9 eV too high."}, "notes": ["It is in a supercell of 60 atoms that repeats every 10.3 Å.", "In the compound the chemical potential of Ca is at most its element's, and wherever it is lower, the vacancy costs less by as much."], "values": {"formation_energy_with_its_atom_put_in_its_element_eV": 3.45, "the_same_with_no_atom_moved_eV": 3.6, "element_as": "fcc Ca (space group Fm-3m)", "change_of_net_moment_muB": 0.0}, "structure": {"origin_choice": 2, "cell": {"a": 5.922, "b": 9.225, "c": 10.515}, "sites": [["Ca", "8a", 0.125, 0.125, 0.125], ["Rh", "16g", 0.125, 0.125, 0.4946], ["B", "16f", 0.125, 0.4489, 0.125]], "relaxed_in": "r²SCAN", "starting_structure": "a measured one from the Crystallography Open Database"}, "ground_state": {"method": "r²SCAN", "program": "dft", "energy_above_hull_meV_per_atom": 0, "magnetic_order": "none"}, "notes_on_the_results": {"notes": ["Relaxing moves the nearest atoms: 10 B by under 0.01 Å on average; 8 Rh by 0.02 Å inwards on average.", "A learned potential (PET-OMat) gave DFT its first guess, and found no other low minimum by pushing the atoms around this vacancy."]}, "run_times": {"this_property": ["The learned potential PET-OMat, relaxations of a supercell with a vacancy (59 atoms, 1 defect position): 24 s on 16 vCPUs (AMD EPYC).", "r²SCAN relaxation in a fixed cell, 2 runs (24 k-points, 4 steps): 36 s (59 atoms) and 40 s (60 atoms) on 16 vCPUs (AMD EPYC).", "r²SCAN single point, 5 runs: from 30 s (59 atoms, 24 k-points) to 2.2 min (59 atoms, 180 k-points) on 16 vCPUs (AMD EPYC), summing to 5.2 min.", "r²SCAN single point (10 atoms, 144 k-points): 9 s on 4 vCPUs (AMD EPYC).", "Together these used 1.8 vCPU-hours.", "Its runs, timed or not, include those on the perfect crystal, but not any shared ones behind its element's energy."]}}